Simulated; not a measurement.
{"title": "Dissociative adsorption, on bare GaAs(110): HfCl₄ dissociates at its bond to Cl", "sort": "dissociative adsorption", "process": "Steps of this sort occur in chemical vapour and atomic layer deposition. These molecules and this surface are one of many combinations that were calculated for comparison, and need not be a working process.", "equation": "HfCl₄ → HfCl₃* + Cl*", "notation": "A star marks what is bound to the surface.", "surface": "bare GaAs(110)", "molecules": ["HfCl₄, hafnium tetrachloride"], "series": [{"series": "on several surfaces: HfCl₄ dissociates at its bond to Cl", "what_changes": "the surface", "here": "bare GaAs(110)"}, {"series": "on bare GaAs(110): MCl₄ dissociates at its bond to Cl", "what_changes": "the central atom M", "here": "Hf"}, {"series": "on bare GaAs(110): HfL₄ dissociates at its bond to L", "what_changes": "the ligand L", "here": "Cl"}], "method": {"slab": "The slab was cut from the bulk crystal, with 5 atomic layers and a bare, relaxed back. The lowest 2 are held. The cell has r²SCAN+rVV10's own lattice constants. For this record DFT relaxed all but the 24 held atoms of the slab's 60 (Ga₃₀As₃₀), in a periodic cell of 11.98 by 11.30 Å at 90° (1.35 nm²) that is 27.5 Å high.", "dft": "Plane-wave PAW DFT in our DFT code, with a cutoff of 510 eV (around which the plane waves fade out), a 2×2 mesh of k-points shifted from Γ by 0.5 and 0.5 of a step, Gaussian smearing of 0.01 eV and a dipole correction. Each gas is one molecule in a box, at the same cutoff. Structures were converged on r²SCAN+rVV10's own forces, to 0.03 eV/Å unless a doubt says otherwise, by our optimiser, in which a learned potential only chooses the next point. Each energy is then a single point with a search for lower electronic states, magnetic ones included. The values in HSE06-D3(BJ), rev-vdW-DF2, RPBE and ωB97M-V are such single points on r²SCAN+rVV10's structures, and not those methods' own minima or saddles. RPBE has no dispersion term, so can put a state that dispersion binds, as it does a large adsorbed molecule, far too high.", "search": "Paths were searched with the potential PET-MAD (PET-MAD-S 1.6, learned from r²SCAN without spin), with D3(BJ) added. From 4 choices of reacting atoms it relaxed 198 poses with the bonds half made, tried to climb from 10 of them to saddles, and drove the bonds from 20 other starts, and found 17 paths, repeats included. The choices were of these sorts: with the molecule's Hf brought to an As atom bonded to three Ga, and its Cl to a Ga atom bonded to three As, across the bond between those; with the molecule's Hf brought to an As atom bonded to four Ga, and its Cl to a Ga atom bonded to three As, across the bond between those. A second learned potential made 122 further searches for saddles and relaxed 200 poses of the adsorbed gas. 4 of the lowest paths were then tried in DFT. The record gives one that runs downhill from the gas if there is one, and otherwise the lowest, preferring those without side reactions. Each saddle has a negative curvature in DFT, and was followed down on both sides. A lower path, or another reaction altogether, may exist. Any barrier between the gas and the path's start wasn't searched for in DFT.", "zero_point_terms": "They are harmonic, from the vibrations of 11 atoms at and around the reacting bonds, with all the others held. Each is for r²SCAN+rVV10's own states, and needn't suit a method whose value is between others.", "warnings": "The optimiser's points go through the program's interface for dynamics, which can warn of a trajectory's energy whenever the search jumps to an unrelated structure. A real change of electronic state at a given structure shows against its single point, and is then listed as a doubt."}, "known_errors": ["This sort of step missed our check against measurements. Against 2 measured activation energies of water's and methanol's sticking on Si(001), with zero-point terms added, r²SCAN+rVV10 was off by 0.45 eV on average (123% of their mean size), and too low in each. On the same structures the error was 0.27 eV (74%) in HSE06-D3(BJ), 0.33 eV (92%) in rev-vdW-DF2, 0.15 eV (40%) in RPBE. An apparent activation energy of sticking is only a rough measure of the saddle's energy from the gas. No precursor was checked.", "In 97 random steps of this kind, searched with one potential, a second search with twice the tries found a path more than 0.1 eV lower, or one with no barrier, in 16, where barriers averaged 0.9 eV. Three slower ones hadn't ended, and neither search can find a mechanism that wasn't among its routes.", "On our structures, mostly of non-metals, VASP's single points repeated 133 of r²SCAN+rVV10's barriers to 0.008 eV on average (1% of their mean size), and 159 reaction energies to 0.012 eV (1%). A finer k-mesh moved such values by under 0.01 eV on average (under 1%), and by 0.17 eV at most.", "Energies are electronic ones, extrapolated to no smearing, with no zero-point, thermal or entropy terms and no spin–orbit coupling. They hold for this slab and coverage, and the slab's size wasn't varied for this case."], "reacting_bonds": {"site_and_mechanism": "with the molecule's Hf brought to an As atom bonded to three Ga, and its Cl to a Ga atom bonded to three As, across the bond between those", "bonds_to_form": ["Hf61–As60", "Cl63–Ga50"], "bonds_to_break": ["Hf61–Cl63"], "bonds_free_to_break_or_stay": ["As60–Ga50"]}, "outcome": "Two saddles were found on the path.", "values": [{"quantity": "barrier", "definition": "The energy of saddle 2 less that of the path's start. It's the path's largest rise from a minimum to a later saddle.", "eV": {"r²SCAN+rVV10": 0.47, "HSE06-D3(BJ)": 0.45, "rev-vdW-DF2": 0.42, "RPBE": 0.34, "ωB97M-V": 0.47}, "agreement": "The slab's 4 methods with dispersion span 0.05 eV, or 11% of r²SCAN+rVV10's value.", "zero_point_term_to_add_eV": {"r²SCAN+rVV10": 0.0}}, {"quantity": "saddle's energy from the gas", "definition": "The energy of saddle 2 less that of the reactants apart. It's negative where the saddle lies below the gas's level.", "eV": {"r²SCAN+rVV10": -0.7, "HSE06-D3(BJ)": -1.07, "rev-vdW-DF2": -0.46, "RPBE": 0.54, "ωB97M-V": -0.81}, "agreement": "The slab's 4 methods with dispersion agree on the sign, and span 0.61 eV, or 87% of r²SCAN+rVV10's value. RPBE, without dispersion, has the opposite sign to r²SCAN+rVV10.", "zero_point_term_to_add_eV": {"r²SCAN+rVV10": 0.01}}, {"quantity": "reverse barrier, out of an earlier well", "definition": "The energy of saddle 1 less that of intermediate 2. It's the largest such rise on the way back from the path's end. Intermediate 2 comes before the step's own change is complete, and from the path's end back to it the largest rise is only 0.09 eV in r²SCAN+rVV10.", "eV": {"r²SCAN+rVV10": 0.33, "HSE06-D3(BJ)": 0.36, "rev-vdW-DF2": 0.31, "RPBE": 0.04, "ωB97M-V": 0.35}, "agreement": "The slab's 4 methods with dispersion span 0.05 eV, or 15% of r²SCAN+rVV10's value.", "zero_point_term_to_add_eV": {"r²SCAN+rVV10": 0.0}}, {"quantity": "largest rise", "definition": "Each method's own largest rise from one state to a later one, between the reactants and the products, among the states that it calculated. In r²SCAN+rVV10 it's from the path's start to saddle 2.", "eV": {"r²SCAN+rVV10": 0.47, "HSE06-D3(BJ)": 0.45, "rev-vdW-DF2": 0.42, "RPBE": 0.63, "ωB97M-V": 0.47}, "agreement": "The slab's 4 methods with dispersion span 0.05 eV, or 11% of r²SCAN+rVV10's value.", "zero_point_term_to_add_eV": {"r²SCAN+rVV10": 0.0}}, {"quantity": "adsorption energy", "definition": "The energy of the path's start less that of the reactants apart. It's negative where the gas binds, before it reacts. Only places near the reacting sites were searched.", "eV": {"r²SCAN+rVV10": -1.18, "HSE06-D3(BJ)": -1.52, "rev-vdW-DF2": -0.88, "RPBE": 0.2, "ωB97M-V": -1.28}, "agreement": "The slab's 4 methods with dispersion agree on the sign, and span 0.64 eV, or 54% of r²SCAN+rVV10's value. RPBE, without dispersion, has the opposite sign to r²SCAN+rVV10.", "zero_point_term_to_add_eV": {"r²SCAN+rVV10": 0.01}}, {"quantity": "reaction energy", "definition": "The energy of the path's end less that of the reactants apart. It's negative where the step releases energy. The product is the minimum in which this path ends, and may not be the lowest.", "eV": {"r²SCAN+rVV10": -0.79, "HSE06-D3(BJ)": -1.18, "rev-vdW-DF2": -0.53, "RPBE": 0.63, "ωB97M-V": -0.9}, "agreement": "The slab's 4 methods with dispersion agree on the sign, and span 0.65 eV, or 82% of r²SCAN+rVV10's value. RPBE, without dispersion, has the opposite sign to r²SCAN+rVV10.", "zero_point_term_to_add_eV": {"r²SCAN+rVV10": 0.02}}], "rate_constants": {"about": "log₁₀ of rates in s⁻¹ over one saddle at one site, by harmonic transition-state theory. Each takes its method's energies, and r²SCAN+rVV10's quantum vibrations of the atoms that the zero-point terms cover, with those under 50 cm⁻¹ raised to that. The spread is that of the methods with dispersion. It isn't the whole error, since tunnelling, other paths, anharmonic motion and the other atoms' entropy are left out. None is given where a barrier is too low for the theory, or from a molecule that the method binds by under 3kT. They haven't been checked against measurements, and aren't rates of growth or etching.", "tables": [{"of": "From the gas over saddle 2. It's for a free site and an ideal gas at 1 Torr, and holds while adsorbed molecules mostly desorb again. None is given where they would mostly fill the site.", "rates": [{"celsius": 300, "log10_per_second": {"r²SCAN+rVV10": null, "HSE06-D3(BJ)": null, "rev-vdW-DF2": 4.2, "RPBE": -4.6, "ωB97M-V": null}}, {"celsius": 400, "log10_per_second": {"r²SCAN+rVV10": null, "HSE06-D3(BJ)": null, "rev-vdW-DF2": 3.8, "RPBE": -3.8, "ωB97M-V": null}}]}, {"of": "From the path's start over saddle 2. The molecule can desorb instead, so this doesn't rank gases by how readily they react.", "rates": [{"celsius": 100, "log10_per_second": {"r²SCAN+rVV10": 6.2, "HSE06-D3(BJ)": 6.5, "rev-vdW-DF2": 6.9, "RPBE": null, "ωB97M-V": 6.3}, "spread_in_decades": 0.7}, {"celsius": 200, "log10_per_second": {"r²SCAN+rVV10": 7.5, "HSE06-D3(BJ)": 7.8, "rev-vdW-DF2": 8.1, "RPBE": null, "ωB97M-V": 7.6}, "spread_in_decades": 0.6}, {"celsius": 300, "log10_per_second": {"r²SCAN+rVV10": 8.4, "HSE06-D3(BJ)": 8.7, "rev-vdW-DF2": 8.9, "RPBE": null, "ωB97M-V": 8.5}, "spread_in_decades": 0.5}, {"celsius": 400, "log10_per_second": {"r²SCAN+rVV10": 9.1, "HSE06-D3(BJ)": 9.3, "rev-vdW-DF2": 9.5, "RPBE": null, "ωB97M-V": 9.1}, "spread_in_decades": 0.4}]}, {"of": "Backwards from intermediate 2 over saddle 1.", "rates": [{"celsius": 100, "log10_per_second": {"r²SCAN+rVV10": 7.9, "HSE06-D3(BJ)": 7.5, "rev-vdW-DF2": 8.1, "RPBE": 11.8, "ωB97M-V": 7.6}, "spread_in_decades": 0.6}, {"celsius": 200, "log10_per_second": {"r²SCAN+rVV10": 8.8, "HSE06-D3(BJ)": 8.5, "rev-vdW-DF2": 9.0, "RPBE": 11.9, "ωB97M-V": 8.6}, "spread_in_decades": 0.5}, {"celsius": 300, "log10_per_second": {"r²SCAN+rVV10": 9.4, "HSE06-D3(BJ)": 9.2, "rev-vdW-DF2": 9.6, "RPBE": 12.0, "ωB97M-V": 9.2}, "spread_in_decades": 0.4}, {"celsius": 400, "log10_per_second": {"r²SCAN+rVV10": 9.9, "HSE06-D3(BJ)": 9.7, "rev-vdW-DF2": 10.0, "RPBE": 12.1, "ωB97M-V": 9.7}, "spread_in_decades": 0.3}]}]}, "notes": ["Where two minima follow each other on the path, the saddle between them wasn't located. They can differ in conformation or in bonding.", "A separate search over sites and conformers found no product of this equation alone that lies more than 0.05 eV below this path's."], "states": {"about": "All of these are r²SCAN+rVV10's, unless a key names another method. An atom's number is its place in the cell, and a bonded neighbour is any atom within about 1.3 times the sum of the covalent radii, which at a saddle can be a mere contact. Energies count from the surface before the step, with any arriving gas far away. An imaginary wavenumber is from DFT's curvature along a direction that the optimiser's model gave, so its size is a lower limit. A slab's gap and edges are those of the whole thin slab at its k-points, surface states and underside included, so they aren't the material's own. Those points omit Γ, so they can overstate even the slab's gap, and serve only to compare states. Where a molecule has no bound empty level, its LUMO is a state of its box. The dipole is the whole cell's, and is positive where its positive end is on top.", "in_order": [{"state": "the surface before the step", "is": "a minimum", "lengths_Å": {"As60–Ga50": 2.42}, "bonded_neighbours_Å": {"Ga50": "As44 2.41, As60 2.42, As56 2.42", "As60": "Ga50 2.42, Ga54 2.42, Ga37 2.47"}, "bader_charges_e": {"Ga50": 0.68, "As60": -0.63}, "gap_eV": {"r²SCAN+rVV10": 1.69, "HSE06-D3(BJ)": 2.03}, "band_edges_from_the_vacuum_eV": {"r²SCAN+rVV10": {"highest_filled": -5.54, "lowest_empty": -3.85}, "HSE06-D3(BJ)": {"highest_filled": -5.7, "lowest_empty": -3.67}}, "dipole_e_Å": 0.0}, {"state": "the arriving gas", "is": "a molecule of HfCl₄", "lengths_Å": {"Hf61–Cl63": 2.3}, "bonded_neighbours_Å": {"Hf61": "Cl65 2.30, Cl62 2.30, Cl64 2.30, Cl63 2.30", "Cl63": "Hf61 2.30"}, "bader_charges_e": {"Hf61": 2.39, "Cl63": -0.6}, "homo_lumo_gap_eV": {"r²SCAN+rVV10": 5.88, "HSE06-D3(BJ)": 6.82}}, {"state": "the path's start", "is": "a minimum", "energy_eV": -1.18, "lengths_Å": {"Hf61–As60": 2.96, "Cl63–Ga50": 4.98, "Hf61–Cl63": 2.31, "As60–Ga50": 2.44}, "bonded_neighbours_Å": {"Ga50": "As44 2.42, As56 2.42, As60 2.44", "As60": "Ga50 2.44, Ga54 2.44, Ga37 2.44, Hf61 2.96", "Hf61": "Cl63 2.31, Cl62 2.31, Cl65 2.44, Cl64 2.52, As60 2.96, As58 2.97", "Cl63": "Hf61 2.31"}, "bader_charges_e": {"Ga50": 0.71, "As60": -0.82, "Hf61": 2.36, "Cl63": -0.59, "sum over the atoms from the gas": -0.13}, "gap_eV": {"r²SCAN+rVV10": 1.72, "HSE06-D3(BJ)": 2.06}, "dipole_e_Å": -0.37, "other_bonds_since_the_reactants": "Ga53–Cl65, Ga54–Cl64 and As58–Hf61 formed"}, {"state": "saddle 1", "is": "a saddle", "energy_eV": -0.8, "lengths_Å": {"Hf61–As60": 2.86, "Cl63–Ga50": 3.24, "Hf61–Cl63": 2.33, "As60–Ga50": 2.42}, "angles_deg": {"Cl63–Hf61–As60": 88, "Ga50–As60–Hf61": 100, "Hf61–Cl63–Ga50": 92, "As60–Ga50–Cl63": 79}, "imaginary_wavenumber_per_cm": 15, "bonded_neighbours_Å": {"Ga50": "As44 2.40, As56 2.41, As60 2.42", "As60": "Ga50 2.42, Ga54 2.44, Ga37 2.45, Hf61 2.86", "Hf61": "Cl62 2.32, Cl65 2.33, Cl63 2.33, Cl64 2.46, As60 2.86", "Cl63": "Hf61 2.33"}, "bader_charges_e": {"Ga50": 0.72, "As60": -0.9, "Hf61": 2.38, "Cl63": -0.62, "sum over the atoms from the gas": -0.1}, "gap_eV": {"r²SCAN+rVV10": 1.72, "HSE06-D3(BJ)": 2.06}, "dipole_e_Å": -0.34, "other_bonds_since_the_reactants": "Ga54–Cl64 formed"}, {"state": "intermediate 1", "is": "a minimum", "energy_eV": -0.92, "lengths_Å": {"Hf61–As60": 2.85, "Cl63–Ga50": 2.52, "Hf61–Cl63": 2.41, "As60–Ga50": 2.46}, "other_bonds_since_the_reactants": "Ga54–Cl64 formed"}, {"state": "intermediate 2", "is": "a minimum", "energy_eV": -1.13, "lengths_Å": {"Hf61–As60": 2.75, "Cl63–Ga50": 3.48, "Hf61–Cl63": 2.35, "As60–Ga50": 2.45}, "bonded_neighbours_Å": {"Ga50": "As56 2.40, As44 2.40, As60 2.45", "As60": "Ga54 2.44, Ga50 2.45, Ga37 2.50, Hf61 2.75", "Hf61": "Cl64 2.32, Cl63 2.35, Cl62 2.36, Cl65 2.50, As60 2.75", "Cl63": "Hf61 2.35"}, "bader_charges_e": {"Ga50": 0.72, "As60": -0.9, "Hf61": 2.34, "Cl63": -0.63, "sum over the atoms from the gas": -0.19}, "gap_eV": {"r²SCAN+rVV10": 1.72, "HSE06-D3(BJ)": 2.07}, "dipole_e_Å": -0.3, "other_bonds_since_the_reactants": "Ga53–Cl65 formed"}, {"state": "saddle 2", "is": "a saddle", "energy_eV": -0.7, "lengths_Å": {"Hf61–As60": 2.59, "Cl63–Ga50": 2.23, "Hf61–Cl63": 3.58, "As60–Ga50": 2.51}, "angles_deg": {"Cl63–Hf61–As60": 66, "Ga50–As60–Hf61": 102, "Hf61–Cl63–Ga50": 83, "As60–Ga50–Cl63": 94}, "imaginary_wavenumber_per_cm": 46, "bonded_neighbours_Å": {"Ga50": "Cl63 2.23, As56 2.43, As44 2.44, As60 2.51", "As60": "Ga54 2.44, Ga37 2.45, Ga50 2.51, Hf61 2.59", "Hf61": "Cl62 2.30, Cl64 2.30, Cl65 2.33, As60 2.59", "Cl63": "Ga50 2.23"}, "bader_charges_e": {"Ga50": 0.96, "As60": -0.99, "Hf61": 2.27, "Cl63": -0.64, "sum over the atoms from the gas": -0.21}, "gap_eV": {"r²SCAN+rVV10": 1.7, "HSE06-D3(BJ)": 2.05}, "dipole_e_Å": -0.18}, {"state": "the path's end", "is": "a minimum", "energy_eV": -0.79, "lengths_Å": {"Hf61–As60": 2.59, "Cl63–Ga50": 2.19, "Hf61–Cl63": 4.54, "As60–Ga50": 2.56}, "bonded_neighbours_Å": {"Ga50": "Cl63 2.19, As56 2.43, As44 2.44, As60 2.56", "As60": "Ga54 2.45, Ga37 2.49, Ga50 2.56, Hf61 2.59", "Hf61": "Cl64 2.28, Cl62 2.32, Cl65 2.33, As60 2.59", "Cl63": "Ga50 2.19"}, "bader_charges_e": {"Ga50": 0.97, "As60": -0.99, "Hf61": 2.24, "Cl63": -0.63, "sum over the atoms from the gas": -0.22}, "gap_eV": {"r²SCAN+rVV10": 1.66, "HSE06-D3(BJ)": 2.03}, "dipole_e_Å": -0.03}]}, "structures": {"about": "Positions in Å of the reacting groups and the atoms that hold them, with the vacuum along +z. The slab is periodic in its plane, so two bonded atoms may be printed a cell apart. The minima and saddles are r²SCAN+rVV10's.", "the path's start": "Ga37 1.97 8.50 12.23; As44 3.98 4.21 12.25; Ga50 4.02 6.02 13.86; Ga53 0.00 11.55 13.98; Ga54 0.00 5.78 13.83; As56 5.99 7.27 14.51; As58 -1.93 7.19 14.30; As60 1.93 7.20 14.30; Hf61 0.00 7.54 16.52; Cl62 -1.79 7.55 17.98; Cl63 1.76 7.56 18.02; Cl64 0.01 5.04 16.18; Cl65 0.00 9.92 16.00", "saddle 1": "Ga37 1.99 8.53 12.25; As44 4.01 4.17 12.22; Ga50 4.07 5.98 13.81; Ga53 0.00 11.70 13.82; Ga54 -0.08 5.89 13.90; As56 6.01 7.26 14.45; As58 -2.00 7.26 14.44; As60 1.99 7.13 14.26; Hf61 1.70 6.52 17.05; Cl62 1.11 5.85 19.19; Cl63 3.90 5.74 17.03; Cl64 0.16 4.83 16.14; Cl65 1.39 8.80 17.38", "saddle 2": "Ga37 1.98 8.57 12.13; As44 4.01 4.22 12.27; Ga50 4.13 5.74 14.18; Ga53 0.02 11.66 13.86; Ga54 -0.16 5.95 13.74; As56 6.00 7.26 14.48; As58 -2.03 7.24 14.47; As60 2.00 7.05 14.04; Hf61 1.68 7.85 16.49; Cl62 3.70 8.57 17.33; Cl63 3.64 4.87 16.17; Cl64 0.49 6.31 17.72; Cl65 0.38 9.77 16.30", "the path's end": "Ga37 2.00 8.53 12.17; As44 4.01 4.23 12.24; Ga50 4.19 5.68 14.19; Ga53 0.01 11.67 13.84; Ga54 -0.17 5.97 13.77; As56 6.01 7.26 14.48; As58 -2.04 7.24 14.48; As60 2.01 7.03 14.16; Hf61 1.89 8.55 16.25; Cl62 3.82 9.84 16.26; Cl63 3.94 4.50 16.02; Cl64 1.76 7.17 18.07; Cl65 0.03 9.94 16.16"}, "run_times": ["search for the step's paths with the learned potential PET-MAD and D3(BJ) (65 atoms): 1,120 s on 16 vCPUs (Intel Xeon).", "first guesses at the step's saddles with the learned potential PET-MAD and D3(BJ) (65 atoms): 202 s on 16 vCPUs (AMD EPYC).", "searches for saddles and their ends with a learned potential, and not DFT, 3 runs (65 atoms): 10 to 61 s each on one shared H100.", "turning groups about their bonds, with no energies: 1 s on 4 vCPUs (Intel Xeon).", "relaxations with a learned potential, and not DFT, 2 runs (65 atoms): 14 to 38 s each on one shared H100.", "checks of the proposed structures with the learned potential PET-MAD and D3(BJ), 2 runs (65 atoms): 8 to 109 s each on 8 vCPUs (AMD EPYC, Intel Xeon).", "r²SCAN+rVV10 relaxation in our DFT code, with the learned potential PET-MAD choosing the steps, 7 runs (60 to 65 atoms): 59 to 132 s each on 16 vCPUs (AMD EPYC).", "r²SCAN+rVV10 single point in our DFT code, with a search for lower electronic states, 13 runs (60 to 65 atoms): 139 to 316 s each on 16 vCPUs (AMD EPYC, Intel Xeon).", "r²SCAN+rVV10 relaxation of a molecule in our DFT code, with the learned potential PET-MAD choosing the steps (5 atoms): 16 s on 8 vCPUs (AMD EPYC).", "r²SCAN+rVV10 single point of a molecule in our DFT code, with a search for lower electronic states (5 atoms): 28 s on 8 vCPUs (AMD EPYC).", "r²SCAN+rVV10 search for saddles and their ends in our DFT code, with the learned potential PET-MAD choosing the steps (65 atoms): 4,456 s on 16 vCPUs (AMD EPYC).", "search for the lowest product with the learned potential PET-MAD and D3(BJ) (65 atoms): 120 s on 16 vCPUs (AMD EPYC).", "rev-vdW-DF2 single point of a molecule in our DFT code, with a search for lower electronic states (5 atoms): 20 s on 8 vCPUs (AMD EPYC).", "RPBE single point of a molecule in our DFT code, with a search for lower electronic states (5 atoms): 10 s on 8 vCPUs (AMD EPYC).", "HSE06-D3(BJ) single point of a molecule in our DFT code, with a search for lower electronic states (5 atoms): 24 s on 8 vCPUs (AMD EPYC).", "ωB97M-V single point of a molecule in our DFT code, with a search for lower electronic states (5 atoms): 48 s on 8 vCPUs (AMD EPYC).", "rev-vdW-DF2 single point in our DFT code, with a search for lower electronic states, 2 runs (60 to 65 atoms): 87 to 135 s each on 16 vCPUs (AMD EPYC).", "RPBE single point in our DFT code, with a search for lower electronic states, 2 runs (60 to 65 atoms): 99 to 103 s each on 16 vCPUs (AMD EPYC).", "HSE06-D3(BJ) single point in our DFT code, with a search for lower electronic states, 2 runs (60 to 65 atoms): 18 to 20 s each on one H200.", "ωB97M-V single point in our DFT code, with a search for lower electronic states, 2 runs (60 to 65 atoms): 56 to 58 s each on one H200.", "rev-vdW-DF2 single points on 4 structures in our DFT code, with a search for lower electronic states (65 atoms): 496 s on 16 vCPUs (AMD EPYC).", "RPBE single points on 4 structures in our DFT code, with a search for lower electronic states (65 atoms): 364 s on 16 vCPUs (AMD EPYC).", "HSE06-D3(BJ) single points on 4 structures in our DFT code, with a search for lower electronic states (65 atoms): 76 s on one H200.", "ωB97M-V single points on 4 structures in our DFT code, with a search for lower electronic states (65 atoms): 225 s on one H200.", "r²SCAN+rVV10 force constants by finite differences in our DFT code, 6 runs (60 to 65 atoms): 773 to 1,810 s each on 16 vCPUs (AMD EPYC, Intel Xeon).", "r²SCAN+rVV10 force constants by finite differences in our DFT code (5 atoms): 83 s on 8 vCPUs (AMD EPYC)."]}